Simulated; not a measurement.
{"formula": "BaSbO2Cl", "space_group": "Cmcm", "property": "point defect", "of": {"defect": "S on Cl's site"}, "method": {"name": "r²SCAN supercell at one k-point, searched from several starting structures in PBEsol, corrected for its size, and set against HSE06's band edges", "program": "VASP 6.6.1, with our DFT code for the band edges and the permittivity, and pydefect 0.10.1 for the correction", "known_error": "Twenty-four acceptors' levels were 0.26 eV from measured ones on average, and mostly too deep, and localised holes were up to 0.8 eV too deep; formation energies were 0.5 eV off for Schottky and Frenkel pairs, nearly all in halides, and a like calculation of neutral oxygen vacancies was 0.8 eV off."}, "notes": ["Charges from +1 to −1 were calculated, in a supercell of 60 atoms whose images lie 11.1 Å apart. There, at one mean-value k-point, away from Γ, VASP relaxed ten defect structures with PBEsol, and then, with r²SCAN, the best at each charge that the defect held. A relaxation stops, often at its first step in the second functional, once it is predicted to gain under 4 meV more in the first or 8 meV in the second, and that gain is counted. One that runs out of steps may have up to 50 meV left. The size correction (after Kumagai and Oba) uses a static permittivity of 9.1 to 12.3 by axis.", "The remaining notes are on the crystal's structure and ground state.", "The gap in r²SCAN is typically 20 to 30% too narrow, by our tests."], "caution": "Some of these results are doubtful; see the notes after them.", "structure": {"cell": {"a": 5.88, "b": 12.924, "c": 5.544}, "sites": [["Ba", "4c", 0, 0.1278, 0.25], ["Sb", "4c", 0, 0.4311, 0.25], ["O", "8e", 0.2837, 0, 0], ["Cl", "4c", 0, 0.7518, 0.25]], "relaxed_in": "r²SCAN", "starting_structure": "a measured one from the Crystallography Open Database"}, "values": {"host_band_gap_eV": 3.98, "stable_charges": [1, 0, -1], "transition_levels": [{"charges": "+1/0", "above_valence_band_eV": null, "below_conduction_band_eV": null}, {"charges": "0/-1", "above_valence_band_eV": 1.25, "below_conduction_band_eV": 2.73, "kind": "hole localised at the defect"}], "formation_energy_with_fermi_level_at_valence_band_top_eV": {"+1": -0.07, "0": 0.92, "-1": 2.17}, "formation_energy_with_fermi_level_in_mid_gap_eV": 0.18, "growth_for_these_energies": {"favours_the_defect": "most", "chemical_potentials_from_elements_at_0_K_eV": {"S": -0.79, "Cl": -2.63}, "in_equilibrium_with": ["elemental Sb", "solid BaSO₄ from the Materials Project", "solid Ba₂Sb₂O₅ from the Materials Project", "solid Ba₈Sb₆S₁₇ from the Materials Project"]}, "unpaired_electrons": {"+1": 0, "0": 1, "-1": 0}, "capture_of_a_carrier": {"charge_before": 0, "captures": "electron", "zero_phonon_line_eV": 2.73, "relaxation_energy_eV": 0.8, "mean_phonon_energy_meV": 38, "huang_rhys_factor": 21.1, "classical_barrier_to_nonradiative_capture_eV": 1.16, "emission_peak_if_radiative_eV": 1.93, "emission_width_at_300_K_eV": 0.52}}, "ground_state": {"method": "r²SCAN", "program": "our DFT code", "energy_above_hull_meV_per_atom": 0, "magnetic_order": "none"}, "notes_on_the_results": {"notes": ["Aligned by the mean electrostatic potential, HSE06's valence-band top lies 0.44 eV below r²SCAN's, and its conduction-band bottom 0.23 eV above r²SCAN's, whose gap is 3.31 eV with the supercell's settings. These values leave out spin–orbit coupling, which narrows the ground state's gap by 0.02 eV. Unless it is said below, a deep level stays put while those edges move, so its depth changes by that edge's shift.", "The level (+1/0) isn't settled, since if the localised hole comes out too deep, it comes out too near the valence band. The crossing (+1/−1) doesn't depend on that, and lies 1.12 eV above the valence-band top. At the level (0/−1) the hole is localised on and around one S (one with 4 Ba neighbours). Its energy is taken from the orbital that it empties, in the distorted cell with that orbital filled, since r²SCAN would spread it out, and moves with the valence-band top from r²SCAN to HSE06.", "At a charge of −1, it has 4 Ba at 3.10 to 3.22 Å, 4 Sb at 3.60 to 3.72 Å and 8 O at 3.76 to 3.91 Å, where Cl had 4 Ba at 3.18 to 3.35 Å, 4 Sb at 3.64 to 3.74 Å and 8 O at 3.76 to 3.87 Å. At a charge of +1, it has 1 Sb at 2.35 Å, 3 Ba at 3.09 to 3.18 Å and 4 O at 3.16 to 4.03 Å, where Cl had 4 Ba at 3.18 to 3.35 Å, 4 Sb at 3.64 to 3.74 Å and 8 O at 3.76 to 3.87 Å (of which 1 Ba is now 4.83 Å away, 3 Sb are now 4.33 to 4.43 Å away and 4 O are now 4.25 to 4.93 Å away), and lies 1.5 Å off the site. At a charge of 0 the defect has the localised hole. 47% of its orbital is on one S, with 19% on one Sb and 16% in all on two O, up to 4.9 Å away. The S's 4 bonds to Ba, of 3.10 to 3.22 Å, lengthen by between 0.01 and 0.36 Å. The S moves 0.36 Å relative to those neighbours.", "At a charge of 0 the defect can capture an electron from the conduction-band bottom, which frees 2.73 eV. The atoms then move, by 4.4 amu^½ Å in mass-weighted distance, and give 0.80 eV to phonons, so the emission peaks at 1.93 eV. Of that relaxation, 0.31 eV is the correction for the cell's size, mostly for the ions' polarisation beyond it. The motion and its forces are only those within the cell. By the forces that set off that motion, the phonons' mean energy is 38 meV, and so the Huang–Rhys factor is 21. That makes the band 0.41 eV wide at half its height in the cold, and 0.52 eV at 300 K. The two states' parabolas cross 1.2 eV up, which is the classical barrier to capture without light. Any error in HSE06's gap passes into these energies. Stiff modes rule the phonons' mean energy, so the Huang–Rhys factor is a lower bound. The electron is taken from its band's edge, though by this method it first traps itself in this crystal, by 0.28 eV, which would lower the zero-phonon line by as much. In our tests in GaN, this method's emission peaks were 0.15 to 0.9 eV too low.", "By this method a hole also traps itself in the perfect crystal, by 0.46 eV, so no more than the rest of its depth binds it to the defect.", "These numbers aren't settled, and are only for information. Counted from the valence-band top, the runs put the level (+1/0) at 0.99 eV.", "Cl₂ and O₂ are taken as no richer than at 1000 K and 1 bar, and all else is at 0 K. With the Fermi level less than 0.07 eV above the valence-band top, or less than 1.81 eV below the conduction-band bottom, its energy is below zero, so it would form until it had pushed the Fermi level back.", "The charge 0 is stable by only 0.13 eV, which is within this method's error, so it may not be stable at all. Only the nearest neighbours are listed, so longer bonds may be left out. HSE06 often makes so wide a gap too narrow, by a few tenths of an eV or, in the widest, by over 2 eV, so levels may lie further from one edge or both than is given, and one just inside the true gap may be missed. The edges' error also passes into the formation energies of charged states, and of those with a shallow or localised carrier."]}, "run_times": {"this_property": ["Our DFT code, r²SCAN single point (10 atoms, 48 k-points): 7 s on 4 vCPUs (AMD EPYC).", "Our DFT code, HSE06 single point with band energies (10 atoms, 36 k-points, bands at 3 k-points): 43 s on 16 vCPUs (AMD EPYC).", "Our DFT code, r²SCAN single point with band energies (10 atoms, 90 k-points, bands at 4 k-points): 10 s on 4 vCPUs (AMD EPYC).", "Our DFT code, r²SCAN DFPT Γ-point phonons, permittivity and Born charges with their ground state (10 atoms, 48 k-points, further k-points of its own for the field's response): 26 s on 16 vCPUs (AMD EPYC).", "pydefect, finite-size charge corrections, 20 runs: 2 to 4 s each on 4 vCPUs, summing to 59 s.", "Its runs, timed or not, include those on the perfect crystal, and any on an element, but not those behind its hull of competing phases."]}}